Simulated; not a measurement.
{"fragment": "RhH", "formula": "RhH", "face": "RhAl(110)", "about": "Part of a network of reactions for the thermal atomic layer deposition of RhAl on itself. The slab was cut from the crystal at rev-vdW-DF2's lattice (a = 2.990 Å), and is 6.4 Å thick, with its lowest 50% of atoms held and Al and Rh outermost. In rev-vdW-DF2 it had the lowest surface energy of 8 endings of 5 low-index faces that aren't polar, each in its smallest cell, at chemical potentials midway between those of the film's equilibria with its two neighbouring solids. In rev-vdW-DF2's tests of this slab with Cl, CO and an adatom, a finer k-mesh than the energies' moved an energy of adsorption by up to 0.04 eV (2.3%), a wider cell (where the site was the same) by 0.009 eV (0.5%), and more held layers by 0.06 eV (3.7%), where the percentages are of those energies' mean size.", "method": "Plane-wave PAW DFT. rev-vdW-DF2 made the structures and vibrations, from starts that learned potentials proposed, and r²SCAN+rVV10, optB88-vdW and RPBE are single points on those structures. optB88-vdW is close kin to rev-vdW-DF2, so their agreement shows little, and RPBE has no dispersion, so it binds large fragments too weakly. A star marks what is adsorbed. Each fragment is alone in its cell on a clean face, where a film that grows is crowded and rough. Energies are electronic, with no zero-point energy unless they say so. The slab is Al32Rh32, with its lowest 32 atoms held, in a cell of 1.01 nm² by 22.5 Å, with a dipole correction. Its k-mesh is 2×2 shifted for structures and 3×3 for energies, which are extrapolated from a Gaussian smearing of 0.2 eV. Each energy had a search for lower electronic states. rev-vdW-DF2's also tested for a magnet, and the other methods have spin only where it found one. Free molecules and solids were relaxed in rev-vdW-DF2 too, in cells and meshes of their own, and each method has one cutoff for them and the slab. Atoms count as bonded within 1.22 times the sum of their covalent radii plus 0.1 Å, and hollows of different stacking aren't told apart. Wavenumbers are with the slab held still, so by the reduced mass the stretch of a bond to one of its atoms is too low, by up to about half where that atom is much the lighter.", "search": "The learned potential PET-MAD relaxed 32 starts, which were made by docking it at random sites. It then tried 16 changes to the lowest. Another learned potential relaxed 48 more starts. DFT relaxed 3 of the proposed structures.", "known_errors": ["Against 9 binding energies of H, O and small molecules on Ru, Rh and Ir, derived from measurements, the mean absolute error was 0.33 eV (29% of the mean size) in rev-vdW-DF2, 0.49 (43%) in r²SCAN+rVV10, 0.33 (29%) in optB88-vdW and 0.29 (25%) in RPBE. In rev-vdW-DF2, all of them were too strong. RPBE's error is mostly that of NH₃ and two alkanes, which it binds too weakly or not at all. In rev-vdW-DF2, 7 differences between them of over 0.2 eV (0.61 on average) were 25% off, and 100% had the right sign. So rev-vdW-DF2 missed our pass mark (0.2 eV and 25%, with differences under 50% off and 85% right in sign). Trends between faces are barely tested. No measured case had a halogen, a precursor or a large ligand, or was on Mo or a compound.", "In all 26 whole reactions that were checked against tabulated enthalpies (of metal halides, carbonyls and RuO₄), all four methods put the way from the gaseous precursor to the film too far uphill, by a mean 1.6 to 1.9 eV a molecule (47% to 57% of the mean size). Their spread doesn't show this error, and how it's shared among the steps is unknown.", "A random 75 early fragments were searched again, about three times as hard and from another seed. In rev-vdW-DF2 that found a state over 0.1 eV lower (3% of a mean formation energy) in 6 of them, by at most 0.8 eV. The larger ones among them had had about 50 to 65 starts on PET-MAD, where later ones have 112."], "formation_energy_eV": {"reaction": "Rh(solid) + 0.5 H2(g) → RhH*", "rev-vdW-DF2": 0.53, "r²SCAN+rVV10": 0.5, "optB88-vdW": 0.48, "RPBE": 0.4, "range": "0.13 eV, 27% of their mean size (0.05 eV without RPBE)", "signs": "agree"}, "in_rev-vdW-DF2": {"bonded": "Rh to 2 Al and 2 Rh; H to 1 Rh", "bonds_to_the_slab_Å": {"Rh1–Al(s)": [2.34, 2.34], "Rh1–Rh(s)": [2.77, 2.91], "H2–Rh(s)": [1.76]}, "own_bonds_Å": {"Rh1–H2": 1.73}, "bader_charge_e": -1.05, "bader_charges_e": {"Rh1": -0.9, "H2": -0.15}, "work_function_eV": {"clean": 5.05, "with_it": 4.86}, "d_band_centre_of_the_bonded_atoms_when_clean_eV": -1.61, "largest_move_of_a_slab_atom_Å": 0.1, "wavenumbers_cm-1": "72 126 170 329 1152 1224", "poses_and_their_eV_above_it_on_the_structures_mesh": [["Rh to 2 Al and 2 Rh; H to 1 Rh", 0.0], ["Rh to 1 Al and 2 Rh; H to 1 Rh", 0.59]], "structure_Å": "Rh1 0.00 0.00 1.69; H2 1.41 -0.99 1.60; Al(s) -1.00 -1.24 -0.03; Al(s) 0.83 1.35 -0.03; Rh(s) -1.83 1.29 -0.18; Rh(s) 1.72 -1.21 -0.12"}, "run_times": ["a search for a fragment's poses with the learned potential PET-MAD (66 atoms): 74 s on 16 vCPUs (AMD EPYC).", "relaxations with a learned potential, and not DFT (66 atoms): 5 s on one shared H100.", "rev-vdW-DF2 relaxation of a slab, 4 runs (64 to 66 atoms): 21 to 76 s each on 16 vCPUs (AMD EPYC).", "rev-vdW-DF2 single point on a slab, with a search for lower electronic states, 3 runs (64 to 66 atoms): 12 to 172 s each on 16 vCPUs (AMD EPYC).", "r²SCAN+rVV10 single point on a slab, with a search for lower electronic states, 2 runs (64 to 66 atoms): 55 to 110 s each on 16 vCPUs (AMD EPYC, Intel Xeon).", "optB88-vdW single point on a slab, with a search for lower electronic states, 2 runs (64 to 66 atoms): 19 to 26 s each on 16 vCPUs (AMD EPYC).", "RPBE single point on a slab, with a search for lower electronic states, 2 runs (64 to 66 atoms): 16 to 124 s each on 16 vCPUs (AMD EPYC, Intel Xeon).", "rev-vdW-DF2 force constants of an adsorbate by finite differences in the DFT code (66 atoms): 131 s on 16 vCPUs (AMD EPYC)."]}